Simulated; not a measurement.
{"material": "amorphous SiO₂/largely crystalline HfO₂ with an oxide layer of 75% Al and 25% Li", "family": "dipole layers between amorphous silica and largely crystalline hafnia", "design": {"dopant": "Al", "codopant": "Li", "share": 25}, "added_cations_1e14_per_cm2": {"Al": 5.44, "Li": 1.81}, "method": "Learned potentials made this structure. NEP89 quenched the two films, and PET-MAD relaxed them, and then, with every mass set to 25 u, melted the middle of the stack at 5000 K, held it at 3200 K for 4.5 ps, cooled it to 1400 K in 9 ps and then to 100 K, and relaxed it. r²SCAN at 500 eV (PAW, Γ point, dipole correction) then relaxed it for up to 12 steps, towards 0.12 eV/Å. Atoms tagged 0 stayed where the potentials put them, and those tagged 2 moved as one body. The undoped stacks' and crystalline oxides' values were calculated beforehand in the DFT code, with the same PAW files. A threshold shift is the vacuum step of a blank, which is the same stack with a layer of HfO₂, less this stack's.", "check_against_measurements": "This method missed its check: for six elements, differences between mean shifts were 0.32 V off, where 0.25 was allowed and predicting no change gives 0.44. That supports a large change's direction, and not its size. The other quantities are unchecked. Measured with Al alone, in other stacks: +40 mV for each 10¹⁴/cm² (Suarez-Segovia et al., IEEE Electron Device Letters), and +0.12 V for 0.56 nm of its oxide (Zheng et al., IEEE Transactions on Electron Devices, 2022). No measured shift was compared for Li.", "limits": "There is no silicon channel, gate metal or fixed charge, and the layer was put at the interface by hand. The potentials have no explicit long-range electrostatics. PET-MAD's energies favour large dipoles more than r²SCAN's do, so it probably exaggerates differences between layers. The slab's free faces can set its gap. The melt's height is fixed by an assumed volume for each oxide, which the added thickness mostly repeats.", "note": "This is one small glass. Its step scatters from glass to glass by 0.6 to 1.2 V, depending on the layer, so only the mean of many is a prediction. A state's shares are as the DFT code divides it among the atoms, and another division would give other shares.", "zero_of_the_shifts": "The blank only adds HfO₂ to HfO₂, which should shift nothing, yet its vacuum step lies 0.26 ± 0.05 V from that of the stack with no layer, for an unknown cause. So the zero of these shifts is unsure by about that much, and those from the blank were mostly more negative than the measured ones.", "threshold_shift_of_all_cells_V": {"mean": -0.305, "standard_error": 0.081, "cells": 128, "mean_from_the_stack_with_no_layer": -0.041}, "r2SCAN": {"vacuum_step_hafnia_less_silica_eV": -1.309, "slab_gap_eV": 4.119, "highest_filled_state_shares": {"O": 0.94, "Si": 0.0, "Hf": 0.05, "Al": 0.01, "Li": 0.0}, "lowest_empty_state_shares": {"O": 0.43, "Si": 0.01, "Hf": 0.53, "Al": 0.03, "Li": 0.01}, "threshold_shift_V": -0.546, "largest_force_left_eV_per_angstrom": 0.062, "dopants": {"Al": {"effective_coordination_number": 4.18, "oxygen_bond_angstrom": 1.795, "share_of_its_oxygens_on_Si": 0.48, "share_of_its_oxygens_on_Hf": 0.65}, "Li": {"effective_coordination_number": 2.82, "oxygen_bond_angstrom": 1.898, "share_of_its_oxygens_on_Si": 0.6, "share_of_its_oxygens_on_Hf": 0.6}}, "Si_O_Si_bridges": 40, "oxygens_on_one_Si": 16, "O_O_bonds": 0}, "structure_from_the_learned_potentials": {"cell_angstrom": [10.5, 10.5, 28.0], "elements": "O O O O O O O O O O Si O O Si O Si O Si Si Si O O Si O Si Si O O O O O O O O O Si Si Si Si O O O O Si Si Si Si O O O O O O Si O Si Si Si O Si Si O O O Si O O O O O O O Hf O O Hf O O O Hf Hf O Hf O Hf Hf Hf Hf O Hf O O Hf O O O Hf Hf Hf O O O O O O O O O O O O Hf Hf O Hf Hf O O O Hf O O Hf O O O O O Hf O O O O O O Hf O O Hf O O O O Hf O Al Al Li O O O O Al O O O Al Al Al O O Li", "tags": "000000101001100110010111001110000001011111110011010100101011101010111111111211222211112211212122112222211112221211221211111121212122122122112222111111111111111111", "positions_angstrom": [[5.554, 1.892, 6.115], [6.562, 4.452, 5.606], [10.26, 9.547, 7.552], [0.335, 1.472, 8.671], [4.855, 10.169, 7.479], [3.696, 0.195, 5.138], [7.189, 5.821, 11.637], [0.95, 10.071, 5.225], [2.25, 10.056, 14.204], [6.982, 8.707, 7.58], [5.445, 3.518, 6.409], [3.068, 9.62, 10.514], [4.511, 1.186, 11.538], [2.313, 3.588, 6.042], [0.058, 5.784, 7.818], [4.259, 6.288, 9.223], [1.76, 6.032, 12.629], [0.138, 5.9, 6.203], [1.889, 1.726, 8.274], [5.115, 8.248, 14.045], [4.656, 7.613, 8.384], [2.933, 5.797, 8.316], [2.19, 8.504, 13.592], [7.848, 4.003, 9.894], [2.177, 0.62, 5.598], [10.296, 10.442, 8.88], [6.981, 3.17, 12.3], [1.878, 1.095, 11.858], [9.302, 4.448, 12.18], [8.821, 9.131, 5.521], [3.919, 3.954, 5.951], [5.776, 3.847, 7.999], [0.394, 7.495, 5.853], [2.238, 0.575, 7.207], [6.264, 9.827, 5.339], [7.547, 9.894, 10.473], [7.304, 8.705, 5.966], [3.115, 0.757, 10.882], [1.39, 5.994, 8.918], [1.361, 8.573, 12.205], [8.716, 10.433, 9.462], [5.722, 5.622, 9.52], [6.415, 7.715, 13.221], [2.506, 5.331, 11.41], [7.601, 5.665, 6.049], [6.919, 4.729, 8.803], [9.305, 5.376, 13.545], [5.273, 9.803, 14.504], [7.612, 5.646, 7.671], [3.612, 6.354, 10.724], [9.173, 5.46, 5.602], [8.676, 10.241, 14.913], [2.057, 3.175, 7.59], [10.387, 9.056, 6.009], [0.555, 9.81, 10.114], [5.102, 0.3, 5.995], [7.626, 7.279, 12.194], [5.566, 8.991, 8.345], [1.402, 4.987, 10.213], [9.31, 1.16, 15.19], [7.837, 4.33, 11.487], [7.103, 7.134, 5.512], [5.1, 7.371, 15.416], [1.957, 2.213, 5.176], [1.666, 8.775, 10.602], [1.336, 4.87, 5.692], [6.1, 9.566, 9.761], [7.977, 8.431, 11.145], [3.34, 4.073, 12.03], [1.399, 7.506, 9.601], [2.893, 1.601, 9.513], [7.243, 0.425, 11.675], [3.865, 3.637, 13.867], [2.84, 1.951, 14.371], [8.771, 4.292, 18.645], [1.37, 7.153, 21.329], [4.788, 9.634, 18.936], [10.254, 6.703, 17.254], [8.369, 5.787, 22.805], [10.12, 4.488, 22.434], [4.872, 1.904, 21.332], [4.872, 5.784, 22.801], [0.009, 5.438, 18.803], [8.401, 9.654, 18.937], [10.185, 0.268, 18.644], [3.83, 0.459, 15.338], [6.618, 9.736, 22.431], [6.622, 4.491, 22.432], [8.988, 6.954, 13.071], [6.63, 0.2, 18.75], [6.618, 8.264, 21.039], [3.74, 1.666, 17.0], [1.369, 1.902, 21.333], [4.743, 4.379, 18.432], [1.368, 8.593, 22.854], [8.368, 0.535, 22.809], [4.804, 8.124, 17.573], [8.473, 8.091, 17.501], [10.118, 9.738, 22.432], [3.121, 3.014, 21.048], [10.12, 3.014, 21.046], [8.367, 8.594, 22.851], [4.873, 3.344, 22.858], [3.124, 6.92, 17.534], [8.292, 6.852, 19.16], [4.9, 6.775, 19.246], [7.004, 4.484, 16.909], [4.866, 0.535, 22.804], [10.12, 8.264, 21.042], [3.12, 8.265, 21.042], [10.492, 5.229, 14.556], [8.369, 7.152, 21.327], [6.69, 5.482, 18.775], [8.392, 1.65, 19.113], [4.869, 7.152, 21.327], [3.121, 4.488, 22.434], [1.773, 4.664, 18.608], [1.37, 5.783, 22.802], [6.61, 9.384, 17.161], [6.698, 6.005, 15.538], [1.351, 1.544, 19.145], [1.507, 9.608, 18.725], [1.35, 8.008, 17.466], [1.189, 7.109, 19.271], [8.371, 3.345, 22.859], [6.481, 6.879, 17.409], [10.117, 5.735, 20.846], [0.027, 1.508, 14.221], [8.37, 1.901, 21.334], [4.787, 1.661, 19.298], [1.369, 3.342, 22.862], [3.112, 0.486, 20.848], [6.427, 1.887, 17.432], [3.12, 5.737, 20.848], [10.115, 0.486, 20.849], [3.059, 0.42, 18.708], [4.869, 8.592, 22.855], [6.617, 0.486, 20.848], [8.226, 2.823, 17.4], [3.312, 9.572, 16.766], [1.367, 0.534, 22.806], [6.621, 5.736, 20.844], [6.622, 3.015, 21.045], [3.118, 9.739, 22.432], [5.58, 1.98, 13.972], [6.911, 3.284, 14.189], [1.522, 1.103, 13.513], [9.238, 8.469, 14.507], [2.815, 4.817, 14.925], [8.153, 2.397, 15.206], [8.113, 7.417, 15.604], [5.578, 4.467, 14.565], [1.58, 5.861, 14.35], [7.942, 4.863, 14.29], [3.729, 8.086, 13.26], [10.152, 9.243, 17.16], [4.881, 2.709, 17.899], [3.32, 5.564, 18.86], [6.028, 1.498, 12.26], [1.568, 7.616, 14.825], [9.711, 1.426, 16.845], [6.981, 9.918, 15.379]]}, "structure_after_r2SCAN": {"cell_angstrom": [10.5, 10.5, 28.0], "elements": "O O O O O O O O O O Si O O Si O Si O Si Si Si O O Si O Si Si O O O O O O O O O Si Si Si Si O O O O Si Si Si Si O O O O O O Si O Si Si Si O Si Si O O O Si O O O O O O O Hf O O Hf O O O Hf Hf O Hf O Hf Hf Hf Hf O Hf O O Hf O O O Hf Hf Hf O O O O O O O O O O O O Hf Hf O Hf Hf O O O Hf O O Hf O O O O O Hf O O O O O O Hf O O Hf O O O O Hf O Al Al Li O O O O Al O O O Al Al Al O O Li", "tags": "000000101001100110010111001110000001011111110011010100101011101010111111111211222211112211212122112222211112221211221211111121212122122122112222111111111111111111", "positions_angstrom": [[5.554, 1.892, 6.115], [6.562, 4.452, 5.606], [10.26, 9.547, 7.552], [0.335, 1.472, 8.671], [4.855, 10.169, 7.479], [3.696, 0.195, 5.138], [7.349, 5.687, 11.491], [0.95, 10.071, 5.225], [2.5, 9.998, 14.093], [6.982, 8.707, 7.58], [5.445, 3.518, 6.409], [3.128, 9.598, 10.392], [4.624, 1.129, 11.451], [2.313, 3.588, 6.042], [0.058, 5.784, 7.818], [4.272, 6.277, 9.194], [1.815, 6.019, 12.571], [0.138, 5.9, 6.203], [1.889, 1.726, 8.274], [5.293, 8.139, 13.888], [4.656, 7.613, 8.384], [2.949, 5.786, 8.284], [2.37, 8.45, 13.502], [7.875, 3.884, 9.784], [2.177, 0.62, 5.598], [10.296, 10.442, 8.88], [7.088, 3.043, 12.211], [2.0, 1.05, 11.775], [9.45, 4.285, 12.021], [8.821, 9.131, 5.521], [3.919, 3.954, 5.951], [5.776, 3.847, 7.999], [0.394, 7.495, 5.853], [2.238, 0.575, 7.207], [6.264, 9.827, 5.339], [7.59, 9.813, 10.439], [7.304, 8.705, 5.966], [3.218, 0.724, 10.788], [1.407, 5.985, 8.888], [1.486, 8.557, 12.154], [8.722, 10.428, 9.439], [5.737, 5.624, 9.524], [6.576, 7.517, 13.096], [2.545, 5.302, 11.355], [7.601, 5.665, 6.049], [6.919, 4.729, 8.803], [9.472, 5.246, 13.364], [5.515, 9.7, 14.255], [7.612, 5.646, 7.671], [3.631, 6.344, 10.691], [9.173, 5.46, 5.602], [8.913, 10.125, 14.723], [2.057, 3.175, 7.59], [10.387, 9.056, 6.009], [0.578, 9.799, 10.1], [5.102, 0.3, 5.995], [7.781, 7.141, 12.041], [5.566, 8.991, 8.345], [1.424, 4.971, 10.178], [9.504, 1.06, 15.006], [7.962, 4.178, 11.376], [7.103, 7.134, 5.512], [5.311, 7.302, 15.28], [1.957, 2.213, 5.176], [1.718, 8.772, 10.536], [1.336, 4.87, 5.692], [6.118, 9.536, 9.766], [8.058, 8.324, 11.007], [3.389, 4.046, 11.968], [1.42, 7.498, 9.559], [2.96, 1.607, 9.456], [7.327, 0.282, 11.693], [3.981, 3.623, 13.785], [3.022, 1.908, 14.264], [9.018, 4.209, 18.443], [1.674, 7.017, 21.115], [5.091, 9.527, 18.773], [10.539, 6.588, 17.015], [8.673, 5.651, 22.591], [10.424, 4.352, 22.22], [5.176, 1.768, 21.118], [5.176, 5.648, 22.587], [0.291, 5.34, 18.587], [8.696, 9.545, 18.719], [10.489, 0.153, 18.428], [4.143, 0.441, 15.13], [6.922, 9.601, 22.217], [6.926, 4.355, 22.218], [9.176, 6.819, 12.864], [6.925, 0.092, 18.543], [6.922, 8.128, 20.825], [4.027, 1.61, 16.8], [1.673, 1.766, 21.119], [5.04, 4.277, 18.242], [1.672, 8.457, 22.64], [8.672, 0.399, 22.594], [5.09, 8.035, 17.401], [8.77, 7.99, 17.286], [10.422, 9.602, 22.218], [3.424, 2.878, 20.833], [10.424, 2.878, 20.832], [8.67, 8.458, 22.637], [5.177, 3.208, 22.644], [3.404, 6.827, 17.358], [8.608, 6.747, 18.946], [5.193, 6.661, 19.044], [7.262, 4.373, 16.682], [5.17, 0.399, 22.59], [10.424, 8.128, 20.828], [3.424, 8.129, 20.828], [10.622, 5.107, 14.424], [8.673, 7.016, 21.112], [7.01, 5.366, 18.564], [8.68, 1.544, 18.914], [5.173, 7.016, 21.113], [3.425, 4.352, 22.22], [2.055, 4.572, 18.403], [1.674, 5.647, 22.588], [6.886, 9.285, 16.96], [6.915, 5.937, 15.352], [1.648, 1.423, 18.928], [1.814, 9.503, 18.483], [1.63, 7.897, 17.245], [1.438, 7.008, 19.054], [8.674, 3.209, 22.644], [6.772, 6.778, 17.223], [10.421, 5.599, 20.632], [0.216, 1.457, 14.062], [8.674, 1.766, 21.119], [5.083, 1.553, 19.088], [1.673, 3.206, 22.647], [3.416, 0.35, 20.633], [6.711, 1.79, 17.246], [3.424, 5.601, 20.633], [10.419, 0.35, 20.634], [3.366, 0.307, 18.484], [5.173, 8.456, 22.641], [6.921, 0.35, 20.633], [8.495, 2.721, 17.211], [3.674, 9.52, 16.573], [1.67, 0.398, 22.592], [6.925, 5.6, 20.63], [6.926, 2.879, 20.83], [3.422, 9.604, 22.218], [5.702, 1.864, 13.941], [7.058, 3.192, 14.095], [1.726, 1.033, 13.432], [9.481, 8.368, 14.263], [2.947, 4.795, 14.849], [8.343, 2.285, 15.022], [8.352, 7.337, 15.387], [5.733, 4.398, 14.422], [1.684, 5.808, 14.283], [8.096, 4.758, 14.097], [3.882, 7.959, 13.147], [10.44, 9.142, 16.95], [5.171, 2.616, 17.706], [3.619, 5.454, 18.654], [6.127, 1.388, 12.214], [1.74, 7.57, 14.75], [9.942, 1.315, 16.64], [7.234, 9.696, 15.152]]}, "run_times": ["melt and quench of 2 cells with the learned potential PET-MAD, 64 runs (162 atoms): 2,732 to 5,122 s each on 4 vCPUs (AMD EPYC, Intel Xeon).", "r²SCAN relaxation, 128 runs (162 atoms): 128 to 1,038 s each on 16 vCPUs (AMD EPYC, Intel Xeon).", "HSE06 single point, 4 runs (162 atoms): 562 to 957 s each on 16 vCPUs (AMD EPYC, Intel Xeon)."]}